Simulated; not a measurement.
{"molecule": "Al(OAc)3", "what": "The cross section and rate for the ionisation of tris(acetato)aluminium by electrons, with its polarisability, in the gas", "formula": "C6H9AlO6", "ligands": {"OAc": "acetato"}, "about": "Each species is calculated as one molecule in vacuum, in its lowest form found. Molecules are chosen to fill series, and some have never been made.", "series": ["The ions of M(OAc)3, in the gas", "The ions of AlX3, in the gas", "The ions of AlMe₃₋ₙ(OAc)ₙ, in the gas", "The ions of Al(OAc)ₙ, in the gas"], "method": {"structure": "The lowest form found of the neutral, a singlet, from starts that the learned potential OrbMol-v2 proposed. It was relaxed in ωB97X-D3(BJ), in PySCF.", "cross_section": "The binary-encounter-Bethe (BEB) model of Kim and Rudd (Phys. Rev. A 50, 3954), a formula with no fitted constant, on the binding and kinetic energies of Hartree–Fock orbitals from PySCF 2.15.1. Those are in def2-TZVP. The level with the largest share (85%) of the orbital that ωB97X-D3(BJ)'s ion lacks is moved to ωB97M-V's vertical ionisation energy, as is any that lies above that, and the others keep Hartree–Fock's energies, which are often too deep. The rates depend strongly on those levels, so they're rougher than the peak. It's the total over all the ions that a collision gives, but leaves out excitation followed by autoionisation. Orbitals of like energies are listed together. Atoms beyond Ne have that basis uncontracted, and SBKJC core potentials, after Huo and Kim (Chem. Phys. Lett. 319, 576). Ionisation from those cores is left out.", "on_G₀W₀'s_levels": "The same sum, on ωB97X-D3(BJ)'s orbitals in that basis, with their binding energies from PySCF's G₀W₀ (density-fitted, by analytic continuation), and with no level moved. Each estimates a band of the photoelectron spectrum, without spin–orbit coupling, though beyond about 20 eV a real band often breaks up into satellites. Levels that DFT puts deeper than 40 eV only keep DFT's energies, and are marked so. A level's make-up is Löwdin's, in the free atoms' orbitals.", "dipole_and_polarisability": "ωB97M-V without its VV10 term, in PySCF, with all electrons in x2c-TZVPPall and diffuse functions. The polarisability is the electronic part alone, from the dipole in small static fields."}, "checks_against_measurements": ["On 13 measured peak cross sections of main-group molecules (etchants, CO2 and halides of Si, Ga, Ge and Sn), BEB on Hartree–Fock's levels is off by a mean of 1.54 Å² (20.6%), and it misses the limits that were set beforehand (20% in values, 50% in their differences, and 85% of those with the right sign). Its mean signed error is -9.8%, and its largest is 3.71 Å². Its differences between related molecules are 38% off, and 10 of the 11 that are clearly not zero have the right sign. On those 13, BEB on G₀W₀'s levels is off by 22.7%, and misses the limits too. On 7 more (alcohols, oxides of nitrogen and C2H2), which are too few to judge, the two are off by 12.5% and 20.6%, or 16.1% and 19.5% with a rough value for SiMe4.", "The rates, and the cross sections away from the peak, aren't checked.", "On 240 measured photoelectron bands up to 20 eV, of 50 small closed-shell molecules with no metal (matched in order), G₀W₀ is off by a mean of 0.24 eV (1.6%) and at most 1.0 eV, which passes the limit of 3% that was set beforehand. On 58 measured first bands of closed shells, many with heavy atoms, G₀W₀ is off by a mean of 0.15 eV (1.3%) and at most 0.5 eV, which passes the limit of 3% that was set beforehand. Radicals' aren't checked.", "On 16 measured polarisabilities (of hydrides, halides, three metallocenes and OsO4), ωB97M-V is off by a mean of 0.31 Å³ (3.6%), which passes the limit of 6% that was set beforehand, as do its trends. It had no case like this one, so this counts as unchecked."], "doubts": ["Some of these results are doubtful; see the notes after them."], "vertical_ionisation_energy_eV": {"ωB97M-V": 11.14, "PBE0-D3(BJ)": 10.55, "r²SCAN-D4": 9.98, "B2GP-PLYP-D3(BJ)": 11.12}, "Hartree–Fock_orbitals_[binding_eV,kinetic_eV,electrons]": [[12.7, 62.5, 4, "moved to the ionisation energy"], [13.2, 63.5, 6], [13.5, 61.0, 6], [15.0, 40.7, 2], [15.1, 45.7, 2], [15.3, 35.2, 4], [15.6, 33.4, 6], [17.3, 37.9, 2], [17.8, 40.6, 4], [18.4, 51.7, 4], [19.0, 51.0, 8], [20.9, 60.2, 4], [21.5, 52.6, 2], [27.9, 38.6, 6], [36.2, 77.2, 6], [39.9, 66.0, 6], [308.1, 436.0, 12], [559.5, 794.4, 12]], "BEB_cross_section_Å²": {"12 eV": 0.113, "15 eV": 0.972, "20 eV": 4.61, "30 eV": 11.8, "50 eV": 19.0, "70 eV": 21.4, "100 eV": 21.9, "200 eV": 18.6, "500 eV": 11.5, "1000 eV": 7.12}, "its_peak": {"eV": 92, "Å²": 21.9}, "BEB_rate_coefficient_for_Maxwellian_electrons_m³_per_s": {"kT = 2 eV": {"value": 1.6e-16, "with_the_methods'_highest_and_lowest_ionisation_energies": [1.6e-16, 2.4e-16]}, "kT = 3 eV": {"value": 1.9e-15, "with_the_methods'_highest_and_lowest_ionisation_energies": [1.9e-15, 2.3e-15]}, "kT = 5 eV": {"value": 1.7e-14, "with_the_methods'_highest_and_lowest_ionisation_energies": [1.7e-14, 1.9e-14]}, "kT = 10 eV": {"value": 1.1e-13, "with_the_methods'_highest_and_lowest_ionisation_energies": [1.1e-13, 1.2e-13]}}, "on_G₀W₀'s_levels": {"G₀W₀_levels_[binding_eV,kinetic_eV,electrons,make-up]": [[11.5, 66.7, 8, "97% O 2p"], [11.8, 64.9, 4, "98% O 2p"], [12.1, 59.9, 4, "69% O 2p, 22% C 2p"], [13.9, 42.4, 2, "40% C 2p, 36% O 2p"], [13.9, 47.2, 2, "40% O 2p, 36% C 2p"], [14.3, 37.5, 4, "43% C 2p, 27% O 2p"], [14.8, 35.0, 6, "49% C 2p, 31% H 1s"], [16.1, 37.6, 2, "52% C 2p, 29% O 2p"], [16.4, 47.9, 4, "45% O 2p, 35% C 2p"], [16.6, 43.6, 4, "42% C 2p, 40% O 2p"], [16.9, 53.7, 6, "57% O 2p, 23% C 2p"], [17.3, 50.0, 2, "57% O 2p, 21% C 2p"], [18.7, 57.6, 4, "35% O 2p"], [19.3, 49.9, 2, "38% O 2p"], [24.6, 39.3, 6, "48% C 2s, 23% H 1s"], [30.5, 78.5, 6, "68% O 2s, 27% C 2p"], [34.0, 66.1, 6, "51% O 2s, 23% C 2s"], [281.8, 435.5, 12, "99% C 1s", "DFT's"], [523.1, 793.8, 12, "100% O 1s", "DFT's"]], "BEB_cross_section_Å²": {"12 eV": 0.133, "15 eV": 1.74, "20 eV": 6.56, "30 eV": 14.7, "50 eV": 22.4, "70 eV": 24.8, "100 eV": 25.1, "200 eV": 21.1, "500 eV": 12.9, "1000 eV": 7.96}, "its_peak": {"eV": 88, "Å²": 25.3}, "BEB_rate_coefficient_for_Maxwellian_electrons_m³_per_s": {"kT = 2 eV": 2.5e-16, "kT = 3 eV": 2.8e-15, "kT = 5 eV": 2.3e-14, "kT = 10 eV": 1.4e-13}, "agreement": "Its first level, at 11.49 eV, is 3% above ωB97M-V's vertical ionisation energy. Its peak is 15% above that on Hartree–Fock's levels, and its rate at kT = 3 eV is 49% above theirs."}, "in_ωB97M-V": {"dipole_moment_D": 0.17, "mean_polarisability_Å³": 15.6}, "atoms_in_ωB97X-D3(BJ)_Å": "Al 0.000 0.000 0.000; O -0.288 1.888 -0.207; C 0.859 2.072 0.316; C 1.404 3.443 0.564; O 1.498 1.019 0.643; H 2.498 3.416 0.626; H 1.065 4.132 -0.220; H 1.002 3.795 1.527; O 0.439 -1.693 0.799; C -0.320 -1.376 1.772; C -0.566 -2.301 2.921; O -0.883 -0.236 1.691; H -1.455 -2.905 2.682; H -0.773 -1.728 3.834; H 0.288 -2.976 3.059; O -1.408 -0.632 -1.145; C -0.546 -0.710 -2.080; C -0.898 -1.221 -3.442; O 0.640 -0.358 -1.777; H -1.946 -0.993 -3.675; H -0.773 -2.315 -3.433; H -0.221 -0.799 -4.195", "notes_on_the_results": {"doubts": ["In B2GP-PLYP-D3(BJ), Al(OAc)3⁺ at the neutral's structure slid away from the electronic state that it started in."]}, "run_times": ["ωB97X-D3(BJ) relaxations of a neutral species, with its vibrations, and its single points in four functionals and with spin–orbit coupling, and its ions at that structure, its Hartree–Fock orbitals and its dipole in small fields, in PySCF (22 atoms): 1,312 s on 16 vCPUs (AMD EPYC).", "ωB97X-D3(BJ) single points of a neutral and its cation, with the neutral's Hartree–Fock orbitals and G0W0 levels, in PySCF (22 atoms): 278 s on 16 vCPUs (AMD EPYC)."]}